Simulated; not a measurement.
{"formula": "Ba2ZrS4", "space_group": "I4/mmm", "property": "point defect", "of": {"defect": "K on Ba's site"}, "method": {"name": "r²SCAN+rVV10 supercell at one k-point, searched from several starting structures in PBEsol, corrected for its size, and set against HSE06's band edges", "program": "VASP 6.6.1, with our DFT code for the band edges and the permittivity, and pydefect 0.10.1 for the correction", "known_error": "Twenty-four acceptors' levels were 0.26 eV from measured ones on average, and mostly too deep, and localised holes were up to 0.8 eV too deep; formation energies were 0.5 eV off for Schottky and Frenkel pairs, nearly all in halides, and a like calculation of neutral oxygen vacancies was 0.8 eV off."}, "notes": ["Charges from +1 to −1 were calculated, in a supercell of 56 atoms whose images lie 9.9 Å apart. There, at one mean-value k-point, away from Γ, VASP relaxed ten defect structures with PBEsol, and then, with r²SCAN+rVV10, the best at each charge that the defect held. A relaxation stops, often at its first step in the second functional, once it is predicted to gain under 4 meV more in the first or 8 meV in the second, and that gain is counted. One that runs out of steps may have up to 50 meV left. The size correction (after Kumagai and Oba) uses a static permittivity of 17 to 47 by axis.", "This K has no valence electron left to give once the defect's charge is −1, so at +1 the further holes are on the host's atoms. Only the nearest neighbours are listed, so longer bonds may be left out."], "caution": "Some of these results are doubtful; see the notes after them.", "values": {"host_band_gap_eV": 1.36, "stable_charges": null, "transition_levels": [{"charges": "0/-1", "above_valence_band_eV": null, "below_conduction_band_eV": null}], "formation_energy_with_fermi_level_at_valence_band_top_eV": {"0": null, "-1": 1.31}, "formation_energy_with_fermi_level_in_mid_gap_eV": 0.63, "growth_for_these_energies": {"favours_the_defect": "most", "chemical_potentials_from_elements_at_0_K_eV": {"K": -2.18, "Ba": -4.74}, "in_equilibrium_with": ["solid Ba₃Zr₂S₇ from the Materials Project", "solid BaS₃ from the Materials Project", "solid K₂ZrS₃ (structure by analogy)"]}, "unpaired_electrons": {"0": 1, "-1": 0}}, "structure": {"cell": {"a": 4.959, "c": 15.761}, "sites": [["Ba", "4e", 0, 0, 0.3582], ["Zr", "2a", 0, 0, 0], ["S", "4c", 0, 0.5, 0], ["S", "4e", 0, 0, 0.1636]], "relaxed_in": "r²SCAN+rVV10", "starting_structure": "a calculated one from the Materials Project"}, "ground_state": {"method": "r²SCAN+rVV10", "program": "our DFT code", "energy_above_hull_meV_per_atom": 0, "magnetic_order": "none"}, "notes_on_the_results": {"notes": ["The perfect crystal gains by a distortion that a defect or a carrier set off in another calculation, so it is probably unstable at 0 K, and these numbers are for the undistorted form.", "Aligned by the mean electrostatic potential, HSE06's valence-band top lies 0.35 eV below r²SCAN+rVV10's, and its conduction-band bottom 0.12 eV above r²SCAN+rVV10's, whose gap is 0.89 eV with the supercell's settings. Unless it is said below, a deep level stays put while those edges move, so its depth changes by that edge's shift.", "At a charge of −1, it has 9 S at 3.07 to 3.68 Å, where Ba had 9 S at 3.07 to 3.52 Å. At a charge of +1, it has 9 S at 3.29 to 3.71 Å, where Ba had 9 S at 3.07 to 3.52 Å, and one S atom has moved 1.2 Å off its site, and two S have formed a bond of 2.10 Å.", "These further numbers aren't settled. The distortion that traps the hole costs 0.48 eV, so that its light would peak at 0.74 eV.", "The charge 0 misses being stable by 0.42 eV. But its hole is taken to move with the valence-band top from r²SCAN to HSE06, which adds 0.35 eV, while those at +1 aren't, in much the same structure. So it may be stable, and its energy and levels aren't settled. Whether a charge more positive than 0 is stable isn't known, since that turns on an energy that this method can't give.", "These numbers aren't settled, and are only for information. The charges that came out stable are +1 and −1. With the Fermi level at the valence-band top, the formation energy came out at 0.19 eV at a charge of +1 and 1.17 eV at 0. A localised carrier's energy is from an orbital of the distorted cell without it, and moves with its band edge from r²SCAN to HSE06. Counted from the valence-band top, the runs put the level (+1/−1) at 0.56 eV.", "With the Fermi level less than 0.05 eV below the conduction-band bottom its energy is below zero, so it would form until it had pushed the Fermi level back.", "The remaining notes are on the crystal's structure and ground state.", "At its size, the gap in r²SCAN+rVV10 is typically 20 to 40% too narrow, by our tests, and can be under half the real one."]}, "run_times": {"this_property": ["Our DFT code, r²SCAN single point, 2 runs (7 atoms): 6 s (75 k-points) and 11 s (243 k-points) on 4 vCPUs (AMD EPYC).", "Our DFT code, r²SCAN single point with band energies, 3 runs (7 atoms, 147 k-points): from 7 s (bands at 4 k-points) to 12 s (bands at 66 k-points) on 4 vCPUs (AMD EPYC), summing to 28 s.", "Our DFT code, HSE06 single point with band energies (7 atoms, 72 k-points, bands at 1 k-point): 32 s on 16 vCPUs (AMD EPYC).", "Our DFT code, r²SCAN DFPT Γ-point phonons, permittivity and Born charges with their ground state (7 atoms, 147 k-points, 1,176-point k-mesh for the density and further k-points of its own for the field's response): 52 s on 16 vCPUs (AMD EPYC).", "Our DFT code, r²SCAN DFPT Γ-point phonons with their ground state (7 atoms, 512 k-points): 44 s on 16 vCPUs (AMD EPYC).", "pydefect, finite-size charge corrections, 19 runs: 2 to 5 s each on 4 vCPUs (AMD EPYC), summing to 53 s.", "Its runs, timed or not, include those on the perfect crystal, and any on an element, but not those behind its hull of competing phases."]}}